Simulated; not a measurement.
{"series": "WF5* → WF4* + F*, on the clean faces of conductors", "what_changes": "the face", "about": "These values are gathered from the members' own records, and the series may have further members that aren't given here. A pair of members is compared in the methods that have both. The methods disagree on it if two put it in opposite orders, each by more than any stated margin, and it's otherwise too close to tell if one is within that margin. Signs are counted likewise. A percentage is null where the mean size is within the margin. Agreement between methods doesn't show that they're right.", "quantities": [{"quantity": "the reaction's energy, in eV", "methods_and_checks": ["Plane-wave PAW DFT. rev-vdW-DF2 made the structures and vibrations, from starts that learned potentials proposed, and r²SCAN+rVV10, optB88-vdW and RPBE are single points on those structures. optB88-vdW is close kin to rev-vdW-DF2, so their agreement shows little, and RPBE has no dispersion, so it binds large fragments too weakly. A star marks what is adsorbed. Each fragment is alone in its cell on a clean face, where a film that grows is crowded and rough. Energies are electronic, with no zero-point energy unless they say so. Against 9 binding energies of H, O and small molecules on Ru, Rh and Ir, derived from measurements, the mean absolute error was 0.33 eV (29% of the mean size) in rev-vdW-DF2, 0.49 (43%) in r²SCAN+rVV10, 0.33 (29%) in optB88-vdW and 0.29 (25%) in RPBE. In rev-vdW-DF2, all of them were too strong. RPBE's error is mostly that of NH₃ and two alkanes, which it binds too weakly or not at all. In rev-vdW-DF2, 7 differences between them of over 0.2 eV (0.61 on average) were 25% off, and 100% had the right sign. So rev-vdW-DF2 missed our pass mark (0.2 eV and 25%, with differences under 50% off and 85% right in sign). Trends between faces are barely tested. No measured case had a halogen, a precursor or a large ligand, or was on Mo or a compound. In all 26 whole reactions that were checked against tabulated enthalpies (of metal halides, carbonyls and RuO₄), all four methods put the way from the gaseous precursor to the film too far uphill, by a mean 1.6 to 1.9 eV a molecule (47% to 57% of the mean size). Their spread doesn't show this error, and how it's shared among the steps is unknown."], "members": [{"member": "W(110)", "rev-vdW-DF2": -0.54, "r²SCAN+rVV10": -0.55, "optB88-vdW": -0.55, "RPBE": -0.55}, {"member": "tetragonal WSi₂(112)", "rev-vdW-DF2": -0.78, "r²SCAN+rVV10": -0.75, "optB88-vdW": -0.77, "RPBE": -0.89}], "agreement": {"margin": 0.05, "all methods but RPBE": {"on_each_member's_sign": {"agree": 2, "disagree": 0}, "on_each_pair's_order": {"agree": 1, "disagree": 0}}, "all methods": {"on_each_member's_sign": {"agree": 2, "disagree": 0}, "on_each_pair's_order": {"agree": 1, "disagree": 0}}, "r²SCAN+rVV10 against rev-vdW-DF2": {"on_each_member's_sign": {"agree": 2, "disagree": 0}, "on_each_pair's_order": {"agree": 1, "disagree": 0}, "mean_difference": 0.01, "mean_absolute_difference_as_percent_of_the_mean_size": 3.0, "mean_absolute_difference_in_changes_between_members_as_percent_of_their_mean_size": 16.7}, "optB88-vdW against rev-vdW-DF2": {"on_each_member's_sign": {"agree": 2, "disagree": 0}, "on_each_pair's_order": {"agree": 1, "disagree": 0}, "mean_difference": 0.0, "mean_absolute_difference_as_percent_of_the_mean_size": 1.5, "mean_absolute_difference_in_changes_between_members_as_percent_of_their_mean_size": 8.3}, "RPBE against rev-vdW-DF2": {"on_each_member's_sign": {"agree": 2, "disagree": 0}, "on_each_pair's_order": {"agree": 1, "disagree": 0}, "mean_difference": -0.06, "mean_absolute_difference_as_percent_of_the_mean_size": 9.1, "mean_absolute_difference_in_changes_between_members_as_percent_of_their_mean_size": 41.7}}}, {"quantity": "the barrier, as the rise from the reactants to the highest of them, the top and the products, in eV", "methods_and_checks": ["Plane-wave PAW DFT. rev-vdW-DF2 made the structures and vibrations, from starts that learned potentials proposed, and r²SCAN+rVV10, optB88-vdW and RPBE are single points on those structures. optB88-vdW is close kin to rev-vdW-DF2, so their agreement shows little, and RPBE has no dispersion, so it binds large fragments too weakly. A star marks what is adsorbed. Each fragment is alone in its cell on a clean face, where a film that grows is crowded and rough. Energies are electronic, with no zero-point energy unless they say so. Against 15 barriers of small molecules on Ru, Rh, Ir and NiAl, derived from measurements (three are those of functionals that match molecular beams, one of them RPBE), the mean absolute error was 0.41 eV (46% of the mean size) in rev-vdW-DF2, 0.50 (55%) in r²SCAN+rVV10, 0.35 (39%) in optB88-vdW and 0.16 (18%) in RPBE. On average rev-vdW-DF2 put the 7 from the gas 0.56 eV (77%) too low, the 5 splittings on the surface 0.29 eV (31%) too low and the 3 recombinations 0.28 eV (22%) too high. In rev-vdW-DF2, 29 differences between them of over 0.2 eV (0.87 on average) were 58% off, and 86% had the right sign. So rev-vdW-DF2 missed our pass mark (0.2 eV and 25%, with differences under 50% off and 85% right in sign). RPBE met it. Trends between faces are barely tested. No measured case had a halogen, a precursor or a large ligand, or was on Mo or a silicide. In all 26 whole reactions that were checked against tabulated enthalpies (of metal halides, carbonyls and RuO₄), all four methods put the way from the gaseous precursor to the film too far uphill, by a mean 1.6 to 1.9 eV a molecule (47% to 57% of the mean size). Their spread doesn't show this error, and how it's shared among the steps is unknown."], "members": [{"member": "W(110)", "note": "The saddle's mode hardly changes the reacting W–F distance, so it's mainly another motion, such as a turn, a slide or an approach to the slab.", "rev-vdW-DF2": 0.29, "r²SCAN+rVV10": 0.28, "optB88-vdW": 0.28, "RPBE": 0.35}, {"member": "tetragonal WSi₂(112)", "note": "Further bonds part past its top.", "rev-vdW-DF2": 0.06, "r²SCAN+rVV10": 0.11, "optB88-vdW": 0.06, "RPBE": 0.11}], "agreement": {"margin": 0.05, "all methods but RPBE": {"on_each_member's_sign": {"agree": 2, "disagree": 0}, "on_each_pair's_order": {"agree": 1, "disagree": 0}}, "all methods": {"on_each_member's_sign": {"agree": 2, "disagree": 0}, "on_each_pair's_order": {"agree": 1, "disagree": 0}}, "r²SCAN+rVV10 against rev-vdW-DF2": {"on_each_member's_sign": {"agree": 2, "disagree": 0}, "on_each_pair's_order": {"agree": 1, "disagree": 0}, "mean_difference": 0.02, "mean_absolute_difference_as_percent_of_the_mean_size": 17.1, "mean_absolute_difference_in_changes_between_members_as_percent_of_their_mean_size": 26.1}, "optB88-vdW against rev-vdW-DF2": {"on_each_member's_sign": {"agree": 2, "disagree": 0}, "on_each_pair's_order": {"agree": 1, "disagree": 0}, "mean_difference": -0.005, "mean_absolute_difference_as_percent_of_the_mean_size": 2.9, "mean_absolute_difference_in_changes_between_members_as_percent_of_their_mean_size": 4.3}, "RPBE against rev-vdW-DF2": {"on_each_member's_sign": {"agree": 2, "disagree": 0}, "on_each_pair's_order": {"agree": 1, "disagree": 0}, "mean_difference": 0.055, "mean_absolute_difference_as_percent_of_the_mean_size": 31.4, "mean_absolute_difference_in_changes_between_members_as_percent_of_their_mean_size": 4.3}}}]}